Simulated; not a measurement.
{"material": "amorphous Sn₀.₆Sr₀.₄O₁.₆ on 4H-SiC", "family": "amorphous insulators on GaN and silicon carbide", "design": {"channel": "4H-SiC", "host": "Sn", "guest": "Sr", "share": 0.4, "nitrogen": 0}, "what": "one periodic stack of amorphous Sn₀.₆Sr₀.₄O₁.₆ and 4H-SiC(0001), with two interfaces", "formula": "Sn23Sr15C120H24O73Si120", "method": "Quenched from the melt with the learned potential PET-MAD, and partly relaxed in r²SCAN with the channel's inner planes held. The barriers use this stack's line-up, HSE06 edges for the channel, and dielectric-dependent PBE0 edges for the vibrating glass. The channel is two mirrored halves, whose backs are capped with hydrogen and face each other across a gap.", "check_against_measurements": {"summary": "Barriers for holes were compared with 18 photoemission values from three groups, mostly of simple oxides on GaN. A change of insulator within one group's values was 0.63 eV off, against 1.03 eV for predicting no change, but among the metal oxides alone it was hardly better than predicting no change. Barriers for electrons failed the same check (1.6 eV off, no better than no change), and oxynitrides, the interface's own dipole and the other properties are unchecked.", "properties": {"barrier for holes": {"bar": "missed, with an error in a change of 0.63 eV, where 0.5 was allowed and predicting no change gives 1.03", "least_change_taken_as_resolved": "0.65 eV"}}, "failed": {"barrier for electrons": "an error in a change of 1.63 eV, against a bar of 0.50 and 1.60 for predicting no change"}}, "known_limit": "Against 12 measured cases on GaN and SiC, ten of this method's conduction edges were within about 0.8 eV, as often high as low. MgO's was about 3 eV too low, and that of an oxide of Al and Ti 1.5 eV too high. So a change in the barrier for electrons between insulators was no better than predicting none.", "caveats": ["By our own rule, a cell is partly crystallised if its cations' strongest Bragg peak is over half a perfect crystal's. Glassy ones have 0.15 to 0.4 of it, and some lie between.", "The hybrid's gaps of these glasses can miss those of real films by about 2 eV either way. Silica's is 9.9 eV against a measured 8.9 (Afanas'ev and Stesmans, 2000), and MgO's barriers on GaN are 2.3 eV for holes and 0.1 for electrons, against a measured 1.2 and 2.8 (Supardan and colleagues, 2019)."], "quench_ps": 13.8, "partly_crystallised": false, "strongest_bragg_peak_of_the_cations": 0.226, "barriers_ev": {"electrons": -0.597, "holes": 1.614}, "r2scan_gap_at_one_k_point_ev": 1.162, "largest_force_left_ev_angstrom": 0.272, "structure_from_learned_potential": {"lattice_angstrom": [[9.228, 5.328, 0.0], [-9.228, 5.328, 0.0], [0.0, 0.0, 47.76]], "sites_fractional": [["Si", 0.9933, 0.498, 0.5756], ["Si", 0.164, 0.8337, 0.5743], ["Si", 0.9935, 0.9963, 0.5752], ["Si", 0.1615, 0.329, 0.5764], ["Si", 0.3304, 0.6716, 0.5757], ["Si", 0.3244, 0.1629, 0.5737], ["Si", 0.4969, 0.501, 0.5659], ["Si", 0.6614, 0.8349, 0.576], ["Si", 0.4953, 0.0011, 0.5747], ["Si", 0.6629, 0.332, 0.5726], ["Si", 0.8231, 0.6601, 0.5757], ["Si", 0.8275, 0.1659, 0.5736], ["C", 0.1615, 0.6641, 0.5616], ["C", 0.3301, 0.0005, 0.5603], ["C", 0.1612, 0.1656, 0.5611], ["C", 0.3281, 0.5, 0.5624], ["C", 0.4961, 0.8348, 0.5613], ["C", 0.4951, 0.3317, 0.5605], ["C", 0.6629, 0.6684, 0.5604], ["C", 0.8283, 0.9991, 0.5611], ["C", 0.6613, 0.1654, 0.5602], ["C", 0.829, 0.498, 0.5607], ["C", 0.9936, 0.8286, 0.5616], ["C", 0.9982, 0.3334, 0.5618], ["Si", 0.1655, 0.6663, 0.5219], ["Si", 0.3324, 0.9996, 0.5212], ["Si", 0.1647, 0.1659, 0.5216], ["Si", 0.3314, 0.5002, 0.521], ["Si", 0.4995, 0.8343, 0.5218], ["Si", 0.4994, 0.3323, 0.5202], ["Si", 0.6673, 0.6683, 0.5206], ["Si", 0.8323, 0.9999, 0.5217], ["Si", 0.6658, 0.1658, 0.521], ["Si", 0.8337, 0.5001, 0.5214], ["Si", 0.999, 0.8323, 0.5219], ["Si", 0.9997, 0.3331, 0.5219], ["C", 0.1667, 0.5, 0.508], ["C", 0.3333, 0.8333, 0.508], ["C", 0.1667, 1.0, 0.508], ["C", 0.3333, 0.3333, 0.508], ["C", 0.5, 0.6667, 0.508], ["C", 0.5, 0.1667, 0.508], ["C", 0.6667, 0.5, 0.508], ["C", 0.8333, 0.8333, 0.508], ["C", 0.6667, 1.0, 0.508], ["C", 0.8333, 0.3333, 0.508], ["C", 0.0, 0.6667, 0.508], ["C", 0.0, 0.1667, 0.508], ["Si", 0.1667, 0.5, 0.4683], ["Si", 0.3333, 0.8333, 0.4683], ["Si", 0.1667, 1.0, 0.4683], ["Si", 0.3333, 0.3333, 0.4683], ["Si", 0.5, 0.6667, 0.4683], ["Si", 0.5, 0.1667, 0.4683], ["Si", 0.6667, 0.5, 0.4683], ["Si", 0.8333, 0.8333, 0.4683], ["Si", 0.6667, 1.0, 0.4683], ["Si", 0.8333, 0.3333, 0.4683], ["Si", 0.0, 0.6667, 0.4683], ["Si", 0.0, 0.1667, 0.4683], ["C", 0.1667, 0.6667, 0.4551], ["C", 0.3333, 0.0, 0.4551], ["C", 0.1667, 0.1667, 0.4551], ["C", 0.3333, 0.5, 0.4551], ["C", 0.5, 0.8333, 0.4551], ["C", 0.5, 0.3333, 0.4551], ["C", 0.6667, 0.6667, 0.4551], ["C", 0.8333, 0.0, 0.4551], ["C", 0.6667, 0.1667, 0.4551], ["C", 0.8333, 0.5, 0.4551], ["C", 0.0, 0.8333, 0.4551], ["C", 0.0, 0.3333, 0.4551], ["Si", 0.1667, 0.6667, 0.4156], ["Si", 0.3333, 0.0, 0.4156], ["Si", 0.1667, 0.1667, 0.4156], ["Si", 0.3333, 0.5, 0.4156], ["Si", 0.5, 0.8333, 0.4156], ["Si", 0.5, 0.3333, 0.4156], ["Si", 0.6667, 0.6667, 0.4156], ["Si", 0.8333, 0.0, 0.4156], ["Si", 0.6667, 0.1667, 0.4156], ["Si", 0.8333, 0.5, 0.4156], ["Si", 0.0, 0.8333, 0.4156], ["Si", 0.0, 0.3333, 0.4156], ["C", 1.0, 0.5, 0.4026], ["C", 0.1667, 0.8333, 0.4026], ["C", 0.0, 0.0, 0.4026], ["C", 0.1667, 0.3333, 0.4026], ["C", 0.3333, 0.6667, 0.4026], ["C", 0.3333, 0.1667, 0.4026], ["C", 0.5, 0.5, 0.4026], ["C", 0.6667, 0.8333, 0.4026], ["C", 0.5, 1.0, 0.4026], ["C", 0.6667, 0.3333, 0.4026], ["C", 0.8333, 0.6667, 0.4026], ["C", 0.8333, 0.1667, 0.4026], ["Si", 1.0, 0.5, 0.3629], ["Si", 0.1667, 0.8333, 0.3629], ["Si", 0.0, 0.0, 0.3629], ["Si", 0.1667, 0.3333, 0.3629], ["Si", 0.3333, 0.6667, 0.3629], ["Si", 0.3333, 0.1667, 0.3629], ["Si", 0.5, 0.5, 0.3629], ["Si", 0.6667, 0.8333, 0.3629], ["Si", 0.5, 1.0, 0.3629], ["Si", 0.6667, 0.3333, 0.3629], ["Si", 0.8333, 0.6667, 0.3629], ["Si", 0.8333, 0.1667, 0.3629], ["C", 0.1667, 0.6667, 0.3497], ["C", 0.3333, 0.0, 0.3497], ["C", 0.1667, 0.1667, 0.3497], ["C", 0.3333, 0.5, 0.3497], ["C", 0.5, 0.8333, 0.3497], ["C", 0.5, 0.3333, 0.3497], ["C", 0.6667, 0.6667, 0.3497], ["C", 0.8333, 0.0, 0.3497], ["C", 0.6667, 0.1667, 0.3497], ["C", 0.8333, 0.5, 0.3497], ["C", 0.0, 0.8333, 0.3497], ["C", 0.0, 0.3333, 0.3497], ["H", 0.1667, 0.6667, 0.3273], ["H", 0.3333, 0.0, 0.3273], ["H", 0.1667, 0.1667, 0.3273], ["H", 0.3333, 0.5, 0.3273], ["H", 0.5, 0.8333, 0.3273], ["H", 0.5, 0.3333, 0.3273], ["H", 0.6667, 0.6667, 0.3273], ["H", 0.8333, 0.0, 0.3273], ["H", 0.6667, 0.1667, 0.3273], ["H", 0.8333, 0.5, 0.3273], ["H", 0.0, 0.8333, 0.3273], ["H", 0.0, 0.3333, 0.3273], ["Si", 0.0018, 0.504, 0.9994], ["Si", 0.1708, 0.8384, 0.0003], ["Si", 0.0024, 0.004, 0.0005], ["Si", 0.1699, 0.3374, 0.9998], ["Si", 0.3355, 0.6675, 1.0], ["Si", 0.3349, 0.1696, 0.0002], ["Si", 0.5032, 0.5029, 0.0004], ["Si", 0.6708, 0.837, 0.9992], ["Si", 0.5028, 0.0036, 0.0011], ["Si", 0.6687, 0.3376, 0.0014], ["Si", 0.8374, 0.6714, 0.9999], ["Si", 0.8344, 0.1693, 0.0011], ["C", 0.1691, 0.6697, 0.0128], ["C", 0.336, 0.0035, 0.0136], ["C", 0.1675, 0.1692, 0.0131], ["C", 0.3364, 0.5021, 0.0135], ["C", 0.5032, 0.8353, 0.0127], ["C", 0.501, 0.3363, 0.0135], ["C", 0.67, 0.6702, 0.0126], ["C", 0.8353, 0.0025, 0.0132], ["C", 0.6691, 0.1702, 0.014], ["C", 0.8362, 0.5051, 0.0132], ["C", 0.0026, 0.8371, 0.0131], ["C", 0.0017, 0.3365, 0.0127], ["Si", 0.1671, 0.6671, 0.0524], ["Si", 0.3337, 0.0005, 0.0528], ["Si", 0.1667, 0.1671, 0.0526], ["Si", 0.3338, 0.5002, 0.0527], ["Si", 0.5006, 0.8334, 0.0525], ["Si", 0.4998, 0.3338, 0.0528], ["Si", 0.6671, 0.6673, 0.0525], ["Si", 0.8335, 0.0002, 0.0528], ["Si", 0.667, 0.1672, 0.0531], ["Si", 0.8341, 0.5012, 0.0527], ["Si", 0.0004, 0.8339, 0.0527], ["Si", 0.0004, 0.3341, 0.0525], ["C", 0.1667, 0.5, 0.0658], ["C", 0.3333, 0.8333, 0.0658], ["C", 0.1667, 1.0, 0.0658], ["C", 0.3333, 0.3333, 0.0658], ["C", 0.5, 0.6667, 0.0658], ["C", 0.5, 0.1667, 0.0658], ["C", 0.6667, 0.5, 0.0658], ["C", 0.8333, 0.8333, 0.0658], ["C", 0.6667, 1.0, 0.0658], ["C", 0.8333, 0.3333, 0.0658], ["C", 0.0, 0.6667, 0.0658], ["C", 0.0, 0.1667, 0.0658], ["Si", 0.1667, 0.5, 0.1054], ["Si", 0.3333, 0.8333, 0.1054], ["Si", 0.1667, 1.0, 0.1054], ["Si", 0.3333, 0.3333, 0.1054], ["Si", 0.5, 0.6667, 0.1054], ["Si", 0.5, 0.1667, 0.1054], ["Si", 0.6667, 0.5, 0.1054], ["Si", 0.8333, 0.8333, 0.1054], ["Si", 0.6667, 1.0, 0.1054], ["Si", 0.8333, 0.3333, 0.1054], ["Si", 0.0, 0.6667, 0.1054], ["Si", 0.0, 0.1667, 0.1054], ["C", 0.1667, 0.6667, 0.1186], ["C", 0.3333, 0.0, 0.1186], ["C", 0.1667, 0.1667, 0.1186], ["C", 0.3333, 0.5, 0.1186], ["C", 0.5, 0.8333, 0.1186], ["C", 0.5, 0.3333, 0.1186], ["C", 0.6667, 0.6667, 0.1186], ["C", 0.8333, 0.0, 0.1186], ["C", 0.6667, 0.1667, 0.1186], ["C", 0.8333, 0.5, 0.1186], ["C", 0.0, 0.8333, 0.1186], ["C", 0.0, 0.3333, 0.1186], ["Si", 0.1667, 0.6667, 0.1582], ["Si", 0.3333, 0.0, 0.1582], ["Si", 0.1667, 0.1667, 0.1582], ["Si", 0.3333, 0.5, 0.1582], ["Si", 0.5, 0.8333, 0.1582], ["Si", 0.5, 0.3333, 0.1582], ["Si", 0.6667, 0.6667, 0.1582], ["Si", 0.8333, 0.0, 0.1582], ["Si", 0.6667, 0.1667, 0.1582], ["Si", 0.8333, 0.5, 0.1582], ["Si", 0.0, 0.8333, 0.1582], ["Si", 0.0, 0.3333, 0.1582], ["C", 1.0, 0.5, 0.1712], ["C", 0.1667, 0.8333, 0.1712], ["C", 0.0, 0.0, 0.1712], ["C", 0.1667, 0.3333, 0.1712], ["C", 0.3333, 0.6667, 0.1712], ["C", 0.3333, 0.1667, 0.1712], ["C", 0.5, 0.5, 0.1712], ["C", 0.6667, 0.8333, 0.1712], ["C", 0.5, 1.0, 0.1712], ["C", 0.6667, 0.3333, 0.1712], ["C", 0.8333, 0.6667, 0.1712], ["C", 0.8333, 0.1667, 0.1712], ["Si", 1.0, 0.5, 0.2109], ["Si", 0.1667, 0.8333, 0.2109], ["Si", 0.0, 0.0, 0.2109], ["Si", 0.1667, 0.3333, 0.2109], ["Si", 0.3333, 0.6667, 0.2109], ["Si", 0.3333, 0.1667, 0.2109], ["Si", 0.5, 0.5, 0.2109], ["Si", 0.6667, 0.8333, 0.2109], ["Si", 0.5, 1.0, 0.2109], ["Si", 0.6667, 0.3333, 0.2109], ["Si", 0.8333, 0.6667, 0.2109], ["Si", 0.8333, 0.1667, 0.2109], ["C", 0.1667, 0.6667, 0.2241], ["C", 0.3333, 0.0, 0.2241], ["C", 0.1667, 0.1667, 0.2241], ["C", 0.3333, 0.5, 0.2241], ["C", 0.5, 0.8333, 0.2241], ["C", 0.5, 0.3333, 0.2241], ["C", 0.6667, 0.6667, 0.2241], ["C", 0.8333, 0.0, 0.2241], ["C", 0.6667, 0.1667, 0.2241], ["C", 0.8333, 0.5, 0.2241], ["C", 0.0, 0.8333, 0.2241], ["C", 0.0, 0.3333, 0.2241], ["H", 0.1667, 0.6667, 0.2465], ["H", 0.3333, 0.0, 0.2465], ["H", 0.1667, 0.1667, 0.2465], ["H", 0.3333, 0.5, 0.2465], ["H", 0.5, 0.8333, 0.2465], ["H", 0.5, 0.3333, 0.2465], ["H", 0.6667, 0.6667, 0.2465], ["H", 0.8333, 0.0, 0.2465], ["H", 0.6667, 0.1667, 0.2465], ["H", 0.8333, 0.5, 0.2465], ["H", 0.0, 0.8333, 0.2465], ["H", 0.0, 0.3333, 0.2465], ["O", 0.3825, 0.3803, 0.8505], ["Sn", 0.6492, 0.1822, 0.9436], ["O", 0.0877, 0.7517, 0.8389], ["O", 0.2996, 0.4501, 0.7415], ["Sr", 0.5193, 0.6279, 0.8368], ["Sn", 0.2276, 0.64, 0.6853], ["O", 0.6598, 0.2799, 0.6594], ["O", 0.1726, 0.849, 0.9662], ["Sr", 0.5647, 0.6485, 0.6459], ["O", 0.9684, 0.5099, 0.8812], ["O", 0.4886, 0.1455, 0.9174], ["O", 0.0904, 0.0968, 0.6642], ["Sr", 0.5216, 0.1715, 0.7071], ["O", 0.3328, 0.6805, 0.6095], ["Sn", 0.7403, 0.1982, 0.7584], ["O", 0.3546, 0.873, 0.8799], ["O", 0.7855, 0.4084, 0.757], ["Sn", 0.0286, 0.8494, 0.9396], ["Sn", 0.326, 0.4979, 0.9406], ["O", 0.782, 0.1979, 0.7169], ["O", 0.4259, 0.3541, 0.6516], ["O", 0.2682, 0.783, 0.7158], ["O", 0.8101, 0.0694, 0.8548], ["Sn", 0.8216, 0.3278, 0.6322], ["O", 0.9385, 0.7788, 0.727], ["O", 0.9147, 0.2602, 0.6602], ["Sr", 0.5265, 0.0326, 0.8362], ["O", 0.3223, 0.3472, 0.9146], ["O", 0.7773, 0.8108, 0.6715], ["O", 0.7249, 0.209, 0.8001], ["O", 0.0757, 0.7212, 0.9157], ["Sn", 0.4772, 0.2039, 0.6355], ["O", 0.0534, 0.7, 0.7781], ["Sn", 0.8436, 0.0181, 0.9389], ["O", 0.3324, 0.1713, 0.9667], ["O", 0.9918, 0.9938, 0.6084], ["Sr", 0.6516, 0.3924, 0.804], ["O", 0.4141, 0.7539, 0.6631], ["O", 0.5969, 0.8611, 0.8155], ["O", 0.8465, 0.8408, 0.9197], ["Sn", 0.1674, 0.7061, 0.8723], ["O", 0.1772, 0.8422, 0.6081], ["Sn", 0.7561, 0.4692, 0.8767], ["O", 0.5041, 0.6553, 0.9195], ["Sr", 0.9714, 0.9605, 0.8669], ["O", 0.0802, 0.4474, 0.7966], ["Sr", 0.1833, 0.3625, 0.8728], ["Sr", 0.8006, 0.9014, 0.7202], ["Sn", 0.9998, 0.5099, 0.925], ["O", 0.5098, 0.0097, 0.9671], ["O", 0.1774, 0.3449, 0.9659], ["O", 0.3259, 0.1721, 0.6076], ["Sr", 0.9396, 0.1766, 0.8055], ["O", 0.0423, 0.179, 0.7223], ["O", 0.9977, 0.5075, 0.9658], ["Sn", 0.2427, 0.2422, 0.7395], ["O", 0.8153, 0.1712, 0.6076], ["O", 0.4883, 0.0091, 0.6095], ["Sn", 0.5058, 0.5302, 0.7574], ["O", 0.1468, 0.0105, 0.9125], ["O", 0.1917, 0.532, 0.9147], ["O", 0.5084, 0.5119, 0.9655], ["O", 0.9753, 0.4908, 0.6101], ["O", 0.996, 0.0003, 0.9652], ["Sn", 0.9879, 0.3011, 0.6993], ["Sn", 0.3304, 0.8389, 0.6346], ["O", 0.7734, 0.0246, 0.7651], ["Sr", 0.1408, 0.9065, 0.6946], ["O", 0.1423, 0.7247, 0.659], ["O", 0.3375, 0.6611, 0.966], ["O", 0.6733, 0.0298, 0.9187], ["O", 0.5326, 0.7295, 0.7493], ["O", 0.2714, 0.0823, 0.727], ["Sn", 0.8807, 0.622, 0.7532], ["O", 0.1991, 0.4263, 0.676], ["Sn", 0.5568, 0.8825, 0.7765], ["O", 0.6522, 0.3232, 0.607], ["Sn", 0.2998, 0.2588, 0.8161], ["O", 0.3714, 0.0244, 0.6594], ["O", 0.6696, 0.34, 0.9676], ["Sn", 0.3285, 0.1766, 0.9259], ["O", 0.1813, 0.1738, 0.7796], ["Sr", 0.2086, 0.6025, 0.7516], ["O", 0.8218, 0.3165, 0.9192], ["O", 0.0505, 0.5022, 0.7103], ["Sn", 0.2128, 0.285, 0.6477], ["Sn", 0.672, 0.6509, 0.9364], ["O", 0.4786, 0.3479, 0.7396], ["O", 0.4101, 0.1548, 0.8122], ["Sn", 0.7993, 0.1742, 0.8864], ["Sr", 0.4041, 0.8398, 0.9265], ["O", 0.7126, 0.6175, 0.7724], ["O", 0.7224, 0.5715, 0.8476], ["O", 0.1682, 0.3382, 0.6105], ["O", 0.7302, 0.5258, 0.9151], ["O", 0.8442, 0.6862, 0.9647], ["O", 0.6901, 0.2626, 0.8672], ["O", 0.1092, 0.1559, 0.8381], ["O", 0.8206, 0.1579, 0.9663], ["O", 0.6578, 0.8289, 0.6093], ["Sr", 0.9711, 0.8002, 0.6379], ["Sr", 0.2693, 0.9737, 0.7722], ["O", 0.2333, 0.5951, 0.848], ["O", 0.4446, 0.4595, 0.7969], ["O", 0.792, 0.6397, 0.6085], ["O", 0.3326, 0.7905, 0.7911], ["Sr", 0.8376, 0.0141, 0.6421], ["Sn", 0.145, 0.6401, 0.8114], ["O", 0.688, 0.8412, 0.9644], ["O", 0.9591, 0.1498, 0.9068], ["O", 0.5257, 0.0378, 0.7557]]}, "structure_after_r2scan": {"lattice_angstrom": [[9.228, 5.328, 0.0], [-9.228, 5.328, 0.0], [0.0, 0.0, 47.76]], "sites_fractional": [["Si", 0.994, 0.4965, 0.575], ["Si", 0.165, 0.8307, 0.5741], ["Si", 0.9949, 0.9952, 0.5761], ["Si", 0.1636, 0.3283, 0.5748], ["Si", 0.3301, 0.6676, 0.574], ["Si", 0.324, 0.1605, 0.5737], ["Si", 0.4975, 0.4993, 0.5659], ["Si", 0.6614, 0.8325, 0.5755], ["Si", 0.4963, 0.999, 0.5739], ["Si", 0.6646, 0.3305, 0.5731], ["Si", 0.8234, 0.6586, 0.5754], ["Si", 0.8289, 0.164, 0.5734], ["C", 0.1615, 0.6624, 0.561], ["C", 0.3305, 0.9989, 0.5604], ["C", 0.1613, 0.163, 0.561], ["C", 0.3291, 0.4981, 0.561], ["C", 0.4968, 0.8331, 0.5608], ["C", 0.4956, 0.3297, 0.561], ["C", 0.6633, 0.6668, 0.5602], ["C", 0.8298, 0.9973, 0.5614], ["C", 0.6625, 0.1643, 0.5602], ["C", 0.8291, 0.4967, 0.5607], ["C", 0.9948, 0.828, 0.5621], ["C", 0.9987, 0.3319, 0.5615], ["Si", 0.1652, 0.6659, 0.5215], ["Si", 0.3323, 0.9993, 0.5212], ["Si", 0.1646, 0.165, 0.5215], ["Si", 0.3321, 0.5, 0.5205], ["Si", 0.4998, 0.8342, 0.5215], ["Si", 0.4995, 0.3321, 0.5204], ["Si", 0.667, 0.6678, 0.5205], ["Si", 0.8327, 0.9995, 0.5218], ["Si", 0.6661, 0.1658, 0.521], ["Si", 0.8335, 0.4997, 0.5214], ["Si", 0.9991, 0.8321, 0.5221], ["Si", 0.9998, 0.3329, 0.5217], ["C", 0.1667, 0.5, 0.508], ["C", 0.3333, 0.8333, 0.508], ["C", 0.1667, 1.0, 0.508], ["C", 0.3333, 0.3333, 0.508], ["C", 0.5, 0.6667, 0.508], ["C", 0.5, 0.1667, 0.508], ["C", 0.6667, 0.5, 0.508], ["C", 0.8333, 0.8333, 0.508], ["C", 0.6667, 1.0, 0.508], ["C", 0.8333, 0.3333, 0.508], ["C", 0.0, 0.6667, 0.508], ["C", 0.0, 0.1667, 0.508], ["Si", 0.1667, 0.5, 0.4683], ["Si", 0.3333, 0.8333, 0.4683], ["Si", 0.1667, 1.0, 0.4683], ["Si", 0.3333, 0.3333, 0.4683], ["Si", 0.5, 0.6667, 0.4683], ["Si", 0.5, 0.1667, 0.4683], ["Si", 0.6667, 0.5, 0.4683], ["Si", 0.8333, 0.8333, 0.4683], ["Si", 0.6667, 1.0, 0.4683], ["Si", 0.8333, 0.3333, 0.4683], ["Si", 0.0, 0.6667, 0.4683], ["Si", 0.0, 0.1667, 0.4683], ["C", 0.1667, 0.6667, 0.4551], ["C", 0.3333, 0.0, 0.4551], ["C", 0.1667, 0.1667, 0.4551], ["C", 0.3333, 0.5, 0.4551], ["C", 0.5, 0.8333, 0.4551], ["C", 0.5, 0.3333, 0.4551], ["C", 0.6667, 0.6667, 0.4551], ["C", 0.8333, 0.0, 0.4551], ["C", 0.6667, 0.1667, 0.4551], ["C", 0.8333, 0.5, 0.4551], ["C", 0.0, 0.8333, 0.4551], ["C", 0.0, 0.3333, 0.4551], ["Si", 0.1667, 0.6667, 0.4156], ["Si", 0.3333, 0.0, 0.4156], ["Si", 0.1667, 0.1667, 0.4156], ["Si", 0.3333, 0.5, 0.4156], ["Si", 0.5, 0.8333, 0.4156], ["Si", 0.5, 0.3333, 0.4156], ["Si", 0.6667, 0.6667, 0.4156], ["Si", 0.8333, 0.0, 0.4156], ["Si", 0.6667, 0.1667, 0.4156], ["Si", 0.8333, 0.5, 0.4156], ["Si", 0.0, 0.8333, 0.4156], ["Si", 0.0, 0.3333, 0.4156], ["C", 1.0, 0.5, 0.4026], ["C", 0.1667, 0.8333, 0.4026], ["C", 0.0, 0.0, 0.4026], ["C", 0.1667, 0.3333, 0.4026], ["C", 0.3333, 0.6667, 0.4026], ["C", 0.3333, 0.1667, 0.4026], ["C", 0.5, 0.5, 0.4026], ["C", 0.6667, 0.8333, 0.4026], ["C", 0.5, 1.0, 0.4026], ["C", 0.6667, 0.3333, 0.4026], ["C", 0.8333, 0.6667, 0.4026], ["C", 0.8333, 0.1667, 0.4026], ["Si", 1.0, 0.5, 0.3629], ["Si", 0.1667, 0.8333, 0.3629], ["Si", 0.0, 0.0, 0.3629], ["Si", 0.1667, 0.3333, 0.3629], ["Si", 0.3333, 0.6667, 0.3629], ["Si", 0.3333, 0.1667, 0.3629], ["Si", 0.5, 0.5, 0.3629], ["Si", 0.6667, 0.8333, 0.3629], ["Si", 0.5, 1.0, 0.3629], ["Si", 0.6667, 0.3333, 0.3629], ["Si", 0.8333, 0.6667, 0.3629], ["Si", 0.8333, 0.1667, 0.3629], ["C", 0.1667, 0.6667, 0.3497], ["C", 0.3333, 0.0, 0.3497], ["C", 0.1667, 0.1667, 0.3497], ["C", 0.3333, 0.5, 0.3497], ["C", 0.5, 0.8333, 0.3497], ["C", 0.5, 0.3333, 0.3497], ["C", 0.6667, 0.6667, 0.3497], ["C", 0.8333, 0.0, 0.3497], ["C", 0.6667, 0.1667, 0.3497], ["C", 0.8333, 0.5, 0.3497], ["C", 0.0, 0.8333, 0.3497], ["C", 0.0, 0.3333, 0.3497], ["H", 0.1667, 0.6667, 0.3273], ["H", 0.3333, 0.0, 0.3273], ["H", 0.1667, 0.1667, 0.3273], ["H", 0.3333, 0.5, 0.3273], ["H", 0.5, 0.8333, 0.3273], ["H", 0.5, 0.3333, 0.3273], ["H", 0.6667, 0.6667, 0.3273], ["H", 0.8333, 0.0, 0.3273], ["H", 0.6667, 0.1667, 0.3273], ["H", 0.8333, 0.5, 0.3273], ["H", 0.0, 0.8333, 0.3273], ["H", 0.0, 0.3333, 0.3273], ["Si", 0.0027, 0.5023, 0.9994], ["Si", 0.1718, 0.8369, 0.0001], ["Si", 0.0037, 0.003, 0.0005], ["Si", 0.1708, 0.3366, 0.9993], ["Si", 0.336, 0.6666, 0.9994], ["Si", 0.3358, 0.1683, 0.0002], ["Si", 0.5038, 0.5019, 0.0004], ["Si", 0.6711, 0.836, 0.999], ["Si", 0.5034, 0.0025, 0.0005], ["Si", 0.6687, 0.3361, 0.0009], ["Si", 0.8374, 0.6697, 0.9999], ["Si", 0.8352, 0.1689, 0.001], ["C", 0.1699, 0.6686, 0.0126], ["C", 0.3369, 0.0022, 0.0134], ["C", 0.1686, 0.1688, 0.0129], ["C", 0.3369, 0.5015, 0.0131], ["C", 0.5034, 0.8344, 0.0123], ["C", 0.5018, 0.3355, 0.0134], ["C", 0.6704, 0.6694, 0.0125], ["C", 0.8362, 0.002, 0.0129], ["C", 0.6695, 0.1693, 0.0137], ["C", 0.8364, 0.5035, 0.0129], ["C", 0.0033, 0.8358, 0.0128], ["C", 0.0028, 0.3354, 0.0126], ["Si", 0.1673, 0.6669, 0.0523], ["Si", 0.3339, 0.0002, 0.0527], ["Si", 0.1668, 0.1671, 0.0525], ["Si", 0.3338, 0.5, 0.0526], ["Si", 0.5005, 0.8332, 0.0523], ["Si", 0.5, 0.3336, 0.0528], ["Si", 0.6672, 0.6671, 0.0525], ["Si", 0.8336, 0.0001, 0.0527], ["Si", 0.667, 0.1671, 0.0529], ["Si", 0.834, 0.5008, 0.0526], ["Si", 0.0005, 0.8336, 0.0526], ["Si", 0.0005, 0.3337, 0.0524], ["C", 0.1667, 0.5, 0.0658], ["C", 0.3333, 0.8333, 0.0658], ["C", 0.1667, 1.0, 0.0658], ["C", 0.3333, 0.3333, 0.0658], ["C", 0.5, 0.6667, 0.0658], ["C", 0.5, 0.1667, 0.0658], ["C", 0.6667, 0.5, 0.0658], ["C", 0.8333, 0.8333, 0.0658], ["C", 0.6667, 1.0, 0.0658], ["C", 0.8333, 0.3333, 0.0658], ["C", 0.0, 0.6667, 0.0658], ["C", 0.0, 0.1667, 0.0658], ["Si", 0.1667, 0.5, 0.1054], ["Si", 0.3333, 0.8333, 0.1054], ["Si", 0.1667, 1.0, 0.1054], ["Si", 0.3333, 0.3333, 0.1054], ["Si", 0.5, 0.6667, 0.1054], ["Si", 0.5, 0.1667, 0.1054], ["Si", 0.6667, 0.5, 0.1054], ["Si", 0.8333, 0.8333, 0.1054], ["Si", 0.6667, 1.0, 0.1054], ["Si", 0.8333, 0.3333, 0.1054], ["Si", 0.0, 0.6667, 0.1054], ["Si", 0.0, 0.1667, 0.1054], ["C", 0.1667, 0.6667, 0.1186], ["C", 0.3333, 0.0, 0.1186], ["C", 0.1667, 0.1667, 0.1186], ["C", 0.3333, 0.5, 0.1186], ["C", 0.5, 0.8333, 0.1186], ["C", 0.5, 0.3333, 0.1186], ["C", 0.6667, 0.6667, 0.1186], ["C", 0.8333, 0.0, 0.1186], ["C", 0.6667, 0.1667, 0.1186], ["C", 0.8333, 0.5, 0.1186], ["C", 0.0, 0.8333, 0.1186], ["C", 0.0, 0.3333, 0.1186], ["Si", 0.1667, 0.6667, 0.1582], ["Si", 0.3333, 0.0, 0.1582], ["Si", 0.1667, 0.1667, 0.1582], ["Si", 0.3333, 0.5, 0.1582], ["Si", 0.5, 0.8333, 0.1582], ["Si", 0.5, 0.3333, 0.1582], ["Si", 0.6667, 0.6667, 0.1582], ["Si", 0.8333, 0.0, 0.1582], ["Si", 0.6667, 0.1667, 0.1582], ["Si", 0.8333, 0.5, 0.1582], ["Si", 0.0, 0.8333, 0.1582], ["Si", 0.0, 0.3333, 0.1582], ["C", 1.0, 0.5, 0.1712], ["C", 0.1667, 0.8333, 0.1712], ["C", 0.0, 0.0, 0.1712], ["C", 0.1667, 0.3333, 0.1712], ["C", 0.3333, 0.6667, 0.1712], ["C", 0.3333, 0.1667, 0.1712], ["C", 0.5, 0.5, 0.1712], ["C", 0.6667, 0.8333, 0.1712], ["C", 0.5, 1.0, 0.1712], ["C", 0.6667, 0.3333, 0.1712], ["C", 0.8333, 0.6667, 0.1712], ["C", 0.8333, 0.1667, 0.1712], ["Si", 1.0, 0.5, 0.2109], ["Si", 0.1667, 0.8333, 0.2109], ["Si", 0.0, 0.0, 0.2109], ["Si", 0.1667, 0.3333, 0.2109], ["Si", 0.3333, 0.6667, 0.2109], ["Si", 0.3333, 0.1667, 0.2109], ["Si", 0.5, 0.5, 0.2109], ["Si", 0.6667, 0.8333, 0.2109], ["Si", 0.5, 1.0, 0.2109], ["Si", 0.6667, 0.3333, 0.2109], ["Si", 0.8333, 0.6667, 0.2109], ["Si", 0.8333, 0.1667, 0.2109], ["C", 0.1667, 0.6667, 0.2241], ["C", 0.3333, 0.0, 0.2241], ["C", 0.1667, 0.1667, 0.2241], ["C", 0.3333, 0.5, 0.2241], ["C", 0.5, 0.8333, 0.2241], ["C", 0.5, 0.3333, 0.2241], ["C", 0.6667, 0.6667, 0.2241], ["C", 0.8333, 0.0, 0.2241], ["C", 0.6667, 0.1667, 0.2241], ["C", 0.8333, 0.5, 0.2241], ["C", 0.0, 0.8333, 0.2241], ["C", 0.0, 0.3333, 0.2241], ["H", 0.1667, 0.6667, 0.2465], ["H", 0.3333, 0.0, 0.2465], ["H", 0.1667, 0.1667, 0.2465], ["H", 0.3333, 0.5, 0.2465], ["H", 0.5, 0.8333, 0.2465], ["H", 0.5, 0.3333, 0.2465], ["H", 0.6667, 0.6667, 0.2465], ["H", 0.8333, 0.0, 0.2465], ["H", 0.6667, 0.1667, 0.2465], ["H", 0.8333, 0.5, 0.2465], ["H", 0.0, 0.8333, 0.2465], ["H", 0.0, 0.3333, 0.2465], ["O", 0.4078, 0.3333, 0.8532], ["Sn", 0.6552, 0.1814, 0.9434], ["O", 0.125, 0.6959, 0.8321], ["O", 0.3641, 0.4162, 0.7389], ["Sr", 0.5363, 0.5847, 0.8385], ["Sn", 0.2404, 0.6024, 0.6814], ["O", 0.663, 0.2419, 0.6587], ["O", 0.1749, 0.8456, 0.9659], ["Sr", 0.5766, 0.6326, 0.6438], ["O", 0.984, 0.4966, 0.8805], ["O", 0.4935, 0.1379, 0.9165], ["O", 0.0822, 0.1213, 0.667], ["Sr", 0.5671, 0.1521, 0.7086], ["O", 0.3313, 0.6683, 0.6076], ["Sn", 0.7902, 0.145, 0.7541], ["O", 0.371, 0.8287, 0.8766], ["O", 0.8109, 0.344, 0.7475], ["Sn", 0.0295, 0.8458, 0.94], ["Sn", 0.3312, 0.4957, 0.9406], ["O", 0.8257, 0.129, 0.7127], ["O", 0.4378, 0.3277, 0.651], ["O", 0.2943, 0.7408, 0.7132], ["O", 0.851, 0.0796, 0.8569], ["Sn", 0.8354, 0.3248, 0.6326], ["O", 0.9478, 0.7057, 0.7204], ["O", 0.9409, 0.2716, 0.6591], ["Sr", 0.5696, 0.9992, 0.8385], ["O", 0.3346, 0.3455, 0.9152], ["O", 0.7911, 0.7957, 0.6693], ["O", 0.7771, 0.1703, 0.7955], ["O", 0.0519, 0.7085, 0.9153], ["Sn", 0.4842, 0.1776, 0.6344], ["O", 0.0938, 0.6405, 0.7719], ["Sn", 0.8473, 0.0165, 0.9398], ["O", 0.3341, 0.1683, 0.9666], ["O", 0.9967, 0.9939, 0.6097], ["Sr", 0.687, 0.3341, 0.7991], ["O", 0.4263, 0.7406, 0.6599], ["O", 0.6397, 0.83, 0.8178], ["O", 0.848, 0.8404, 0.9195], ["Sn", 0.1924, 0.6543, 0.8681], ["O", 0.1799, 0.8339, 0.608], ["Sn", 0.7681, 0.4617, 0.8779], ["O", 0.508, 0.652, 0.919], ["Sr", 0.9597, 0.9166, 0.8672], ["O", 0.13, 0.3987, 0.7911], ["Sr", 0.1919, 0.3077, 0.8728], ["Sr", 0.8254, 0.8552, 0.7186], ["Sn", 0.0114, 0.5118, 0.9253], ["O", 0.5132, 0.0084, 0.9663], ["O", 0.1781, 0.3441, 0.9653], ["O", 0.324, 0.1636, 0.6081], ["Sr", 0.9883, 0.1386, 0.8034], ["O", 0.0935, 0.1566, 0.7253], ["O", 0.999, 0.5019, 0.9657], ["Sn", 0.2858, 0.2041, 0.7421], ["O", 0.8192, 0.1673, 0.6073], ["O", 0.4892, 0.0037, 0.6089], ["Sn", 0.5539, 0.4876, 0.7597], ["O", 0.1532, 0.0066, 0.9127], ["O", 0.2015, 0.5334, 0.9133], ["O", 0.5102, 0.5107, 0.9653], ["O", 0.9775, 0.4903, 0.6094], ["O", 0.9982, 0.998, 0.9651], ["Sn", 0.0364, 0.2541, 0.6948], ["Sn", 0.3309, 0.8192, 0.6334], ["O", 0.8181, 0.9734, 0.7649], ["Sr", 0.1749, 0.8642, 0.6966], ["O", 0.1465, 0.6911, 0.658], ["O", 0.3387, 0.6594, 0.9653], ["O", 0.6853, 0.0334, 0.9173], ["O", 0.5827, 0.6877, 0.7518], ["O", 0.3095, 0.0419, 0.7287], ["Sn", 0.9196, 0.5597, 0.7474], ["O", 0.2453, 0.4188, 0.6707], ["Sn", 0.6035, 0.843, 0.7781], ["O", 0.6569, 0.3191, 0.6077], ["Sn", 0.3367, 0.2114, 0.819], ["O", 0.3646, 0.9988, 0.6579], ["O", 0.6676, 0.3368, 0.9669], ["Sn", 0.336, 0.1717, 0.9263], ["O", 0.2235, 0.135, 0.7819], ["Sr", 0.266, 0.5643, 0.7471], ["O", 0.8237, 0.3245, 0.9184], ["O", 0.0869, 0.4515, 0.7091], ["Sn", 0.2324, 0.2691, 0.6423], ["Sn", 0.6743, 0.6476, 0.9365], ["O", 0.5209, 0.2964, 0.7451], ["O", 0.4496, 0.1108, 0.8129], ["Sn", 0.8256, 0.1848, 0.8874], ["Sr", 0.412, 0.8378, 0.9258], ["O", 0.7632, 0.5609, 0.7706], ["O", 0.765, 0.5917, 0.8507], ["O", 0.179, 0.338, 0.6088], ["O", 0.7146, 0.514, 0.9139], ["O", 0.8431, 0.6833, 0.9645], ["O", 0.7148, 0.2613, 0.8646], ["O", 0.1371, 0.1049, 0.8389], ["O", 0.822, 0.1578, 0.966], ["O", 0.6568, 0.8243, 0.6089], ["Sr", 0.9755, 0.7859, 0.6385], ["Sr", 0.3156, 0.9311, 0.773], ["O", 0.2529, 0.5337, 0.8458], ["O", 0.4882, 0.4163, 0.799], ["O", 0.7918, 0.6396, 0.6083], ["O", 0.3761, 0.7406, 0.7893], ["Sr", 0.8264, 0.0045, 0.6427], ["Sn", 0.1828, 0.5853, 0.8067], ["O", 0.6888, 0.8399, 0.964], ["O", 0.9757, 0.1641, 0.9108], ["O", 0.5719, 0.99, 0.7546]]}, "definitions": "The barrier for holes is the channel's valence edge less the insulator's, and that for electrons is the insulator's conduction edge less the channel's. By our own rule, the glass's valence edge passes over one filled level for every 20 anions, which in oxides usually puts it 0.2 to 0.7 eV under the highest, and with nitrogen can put it further. Its conduction edge passes over up to as many empty levels that are spread over fewer than ten atoms.", "run_times": ["r²SCAN and HSE06 on the channel's crystal (8 atoms): 8 s on 16 vCPUs (Intel Xeon).", "melt, quench and vibrations of the glass with PET-MAD, 6 runs (104 atoms): 1,438 to 1,972 s each on 4 vCPUs (AMD EPYC).", "r²SCAN relaxation of the glass in the DFT code, 6 runs (104 atoms): 246 to 661 s each on 16 vCPUs (Intel Xeon).", "levels of the glass in the DFT code, once with HSE06 and twice with dielectric-dependent PBE0, 6 runs (104 atoms): 489 to 994 s each on 16 vCPUs (Intel Xeon).", "melt and quench of the insulator on the channel with PET-MAD, 10 runs (279 atoms): 1,018 to 1,504 s each on 16 vCPUs (AMD EPYC).", "r²SCAN relaxation of the stack in the DFT code, 10 runs (375 atoms): 306 to 969 s each on 16 vCPUs (Intel Xeon)."]}